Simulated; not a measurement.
{"formula": "Rb2U3O8(TeO3)2", "space_group": "P-1", "property": "refractive index and optical absorption", "method": {"name": "r²SCAN with spin–orbit coupling, by independent particles, with the shift that would give HSE06's gap without the coupling, and without excitons, local fields or phonons", "program": "dft", "known_error": "In our tests it missed 15 measured gaps of compounds of Tl, Pb or Bi by 0.4 eV on average, mostly too low, and eight refractive indices were 4% too high."}, "notes": ["Each transition is smeared by 0.1 eV, which limits how well an onset is placed.", "The onsets share the error of HSE06's gap.", "The remaining notes are on the crystal's structure and ground state.", "Where empty 5f levels set the gap, that in r²SCAN can be far narrower than a hybrid functional's, and we haven't tested it against measurement.", "With spin–orbit coupling a gap in r²SCAN is usually too narrow, so it needn't be nearer the real one than the gap without."], "values": {"refractive_index_at_long_wavelengths": 1.86, "electronic_permittivity": 3.48, "refractive_index_at_589_nm": 1.91, "refractive_index_at_589_nm_by_polarisation": {"at 8° from c": 1.85, "at 45° from b": 1.92, "at 32° from a": 1.96}, "birefringence_at_long_wavelengths": 0.103, "birefringence_at_589_nm": 0.115, "abbe_number": 26, "onset_of_direct_absorption_at_1_per_μm_eV": 3.73, "onset_above_band_gap_eV": 0.2, "onset_of_direct_absorption_at_10_per_μm_eV": 4.27, "direct_absorption_at_589_nm_per_μm": 0, "efficiency_of_an_ideal_solar_cell_0.5_μm_thick_by_direct_absorption_percent": 0.5}, "structure": {"cell": {"a": 7.016, "b": 7.211, "c": 8.219, "alpha": 106.64, "beta": 101.5, "gamma": 98.88}, "sites": [["Rb", "2i", 0.2971, 0.6139, 0.1681], ["U", "1a", 0, 0, 0], ["U", "2i", 0.3971, 0.8287, 0.765], ["Te", "2i", 0.1594, 0.3197, 0.4814], ["O", "2i", 0.0354, 0.7928, 0.7356], ["O", "2i", 0.0374, 0.2162, 0.9277], ["O", "2i", 0.1948, 0.5859, 0.4888], ["O", "2i", 0.3193, 0.9903, 0.0261], ["O", "2i", 0.3613, 0.2605, 0.3714], ["O", "2i", 0.3821, 0.0316, 0.6783], ["O", "2i", 0.395, 0.6108, 0.8372]], "relaxed_in": "r²SCAN", "starting_structure": "a measured one from the Crystallography Open Database"}, "ground_state": {"method": "r²SCAN", "program": "dft", "energy_above_hull_meV_per_atom": 0, "magnetic_order": "none"}, "notes_on_the_results": {"notes": ["Every transition is moved up by 1.74 eV, which without the coupling would make the least direct gap 4.00 eV, as in HSE06. The coupling narrows r²SCAN's least direct gap by 0.35 eV, to 1.91 eV, which the shift makes 3.65 eV. It narrows r²SCAN's band gap by 0.36 eV, and the same change turns the 3.90 eV in HSE06 into 3.53 eV.", "Some polarisation reaches 1 per μm at 3.68 eV, and at 4.67 eV all of them do, a spread of 0.98 eV. The first polarisation lies at 8° from a and the last at 25° from b, 89° apart.", "Up to 11 eV, the mean ε₂, smoothed, has peaks of 1.7 at 5.5 eV and 3.2 at 9.3 eV.", "Without the coupling, by the same functional and shift, absorption would reach 1 per μm at 4.12 eV, which is 0.22 eV above its band gap of 3.90 eV; the spread between polarisations would be 0.72 eV; the index at 589 nm would be 1.91; the Abbe number would be 27.1; a film's efficiency would be 0.0%.", "Local fields, which are strong in a molecule or a molecular ion, would lower the index most along its bonds, and can halve the birefringence. With an empty 5f shell, the real absorption can begin far under HSE06's gap. UO₃'s begins about 1 eV under it (Wei et al., Chem. Sci. 16, 6744, 2025), and uranyl salts absorb from 2.5 eV (Skrodzki et al., Sci. Rep. 8, 11629, 2018), though our HSE06 gives UO₂F₂ a gap of 5.0 eV. r²SCAN misplaces the f levels of uranium, so the transitions from or to them are unreliable.", "A uranyl group also absorbs light from about 2.5 eV (Skrodzki et al., 2018, Sci. Rep. 8, 11629), by an excitation within the group, which a band gap leaves out."]}, "run_times": {"this_property": ["r²SCAN single point (21 atoms, 36 k-points): 79 s on 4 vCPUs (AMD EPYC).", "HSE06 single point with band energies (21 atoms, 36 k-points, bands at 6 k-points): 3.7 min on 32 vCPUs (AMD EPYC).", "r²SCAN+SOC single point with band energies (21 atoms, 36 k-points, with a search for the band edges over many further k-points): 18 min on 16 vCPUs (AMD EPYC).", "r²SCAN+SOC single point with independent-particle optics (21 atoms, 48 k-points, 384-point k-mesh for the optics, 224 empty bands): 38 min on 32 vCPUs (AMD EPYC).", "r²SCAN single point with independent-particle optics, 2 runs (21 atoms, 48 k-points, 112 empty bands): 3.5 min (384-point k-mesh for the optics) and 4.3 min on 16 vCPUs (AMD EPYC).", "Together these used 29 vCPU-hours."]}}